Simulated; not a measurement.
{"formula": "IrSb2", "space_group": "P2_1/c", "property": "point defect", "of": {"defect": "Ge on Sb's site", "site": ["Sb", "4e", 0.1555, 0.6372, 0.3225]}, "method": {"name": "HSE06 supercell at one k-point, with the atoms held where r²SCAN left them after a search in PBEsol, and corrected for its size", "program": "VASP 6.6.1, with our DFT code for the band gap and the permittivities, and pydefect 0.10.1 for the correction", "known_error": "Only two deep acceptors' levels were checked, which were 0.06 and 0.13 eV deeper than measured."}, "notes": ["Charges from +1 to −1 were calculated, in a supercell of 48 atoms whose images lie 9.8 Å apart. There, at one mean-value k-point, away from Γ, VASP relaxed nine defect structures with PBEsol, and then, with r²SCAN, the best at each charge that the defect held. A relaxation stops, often at its first step in the second functional, once it is predicted to gain under 4 meV more in the first or 8 meV in the second, and that gain is counted. One that runs out of steps may have up to 50 meV left. The size correction (after Kumagai and Oba) uses a static permittivity of 29 to 31 by axis. Of two sites it is on the one that is lowest at a charge of −1, by 0.26 eV in PBEsol. Its other charges were started only there, and on another site its levels may differ.", "This method can miss carriers that trap themselves on low-spin Co in its oxides, so it may miss one on Ir here, and a shallow level may in truth be deep.", "Only the nearest neighbours are listed, so longer bonds may be left out.", "A shallow level's depth isn't the hybrid's own, since the model takes its mass and permittivity from the study in r²SCAN."], "caution": "Some of these results are doubtful; see the notes after them.", "structure": {"cell": {"a": 6.647, "b": 6.594, "c": 6.746, "beta": 114.76}, "sites": [["Ir", "4e", 0.2287, 0.0007, 0.21], ["Sb", "4e", 0.1555, 0.6372, 0.3225], ["Sb", "4e", 0.3505, 0.1338, 0.6223]], "relaxed_in": "r²SCAN", "starting_structure": "a calculated one from the Materials Project"}, "values": {"host_band_gap_eV": 0.76, "stable_charges": [0, -1], "transition_levels": [{"charges": "0/-1", "above_valence_band_eV": 0.0, "below_conduction_band_eV": 0.76, "kind": "shallow acceptor"}]}, "ground_state": {"method": "r²SCAN", "program": "our DFT code", "energy_above_hull_meV_per_atom": 0, "magnetic_order": "none"}, "notes_on_the_results": {"notes": ["VASP then ran HSE06 on two of the defect's structures and on the perfect cell, with the atoms held. Those are the states that were stable in r²SCAN or might become so, and the hybrid hasn't tested any other charge. The valence-band top is the perfect cell's highest level, moved by r²SCAN's step from its k-point to the true top, and the gap of 0.8 eV is HSE06's by our DFT code. These values leave out spin–orbit coupling, which widens the ground state's gap by 0.04 eV.", "As the Fermi level rises through the gap, the defect's charge goes from 0 to −1. (0/−1) is shallow: no deeper state of its hole was found, and a hydrogen-like model with a calculated band mass of 0.29 free-electron masses binds it by under 0.01 eV. No positive state was found to be stable in the gap.", "Counting from the valence-band top, the study from r²SCAN's energies, in the same gap, has (0/−1) shallow, under 0.01 eV from the valence-band top by a hydrogen-like model.", "At a charge of −1, it has 3 Ir at 2.54 Å and 1 Sb at 2.79 Å, where Sb had 3 Ir at 2.62 Å and 1 Sb at 2.86 Å.", "In HSE06 some of the charge is in a band at a charge of 0, so that state is left out.", "These further numbers aren't settled. A state at a charge of 0 isn't counted, since some of the charge is in a band. If it is counted, then by HSE06's own states, at 0 and −1, (0/−1) lies 0.13 eV above the valence-band top. The energy of so spread a hole depends on the cell. At its one k-point, the perfect crystal's highest filled level lies 0.11 eV below the valence-band top, and the hole gains up to 0.12 eV by exchange with itself.", "The remaining notes are on the crystal's structure and ground state.", "An estimate puts this formula's other structure higher. It rests on a stored DFT result in ABINIT's r²SCAN, shifted by a fit to the scale of our DFT code's r²SCAN. Only the shift depends on a structure that a learned potential relaxed.", "Without spin–orbit coupling, a narrow gap in r²SCAN of a compound of Sb, Te, Hg or Tl can be too wide as well as too narrow."]}, "run_times": {"this_property": ["Our DFT code, r²SCAN single point (12 atoms, 32 k-points): 9 s on 4 vCPUs (AMD EPYC).", "Our DFT code, HSE06 single point with band energies (12 atoms, 64 k-points, bands at 8 k-points): 5.0 min on 16 vCPUs (AMD EPYC).", "Our DFT code, r²SCAN single point with band energies (12 atoms, 72 k-points, bands at 4 k-points): 14 s on 4 vCPUs (AMD EPYC).", "Our DFT code, r²SCAN DFPT Γ-point phonons, permittivity and Born charges with their ground state (12 atoms, 96 k-points, 288-point k-mesh for the density and further k-points of its own for the field's response): 4.4 min on 16 vCPUs (AMD EPYC).", "pydefect, finite-size charge corrections, 9 runs: 2 to 3 s each on 4 vCPUs, summing to 20 s.", "Its runs, timed or not, include those on the perfect crystal, and the semilocal search for the defect's structures."]}}